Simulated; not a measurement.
{"formula": "Hf3ZnIn2", "space_group": "P4/mmm", "property": "electric field gradients and quadrupole couplings", "method": {"name": "r²SCAN", "program": "dft", "known_error": "In our tests on 74 crystals, 83 quadrupole couplings of various elements lay typically 10% from the measured ones, and within 25% four times in five, though small ones can be far off."}, "notes": ["The gradients are for atoms at rest. Vzz is the tensor's principal value of largest size. A coupling is the size of eQVzz/h, for the isotope's tabulated quadrupole moment Q (Stone, IAEA, INDC(NDS)-0833, 2021). A site's number counts its element's sites in the structure's order.", "Spin–orbit coupling is left out, which can move the gradients at and beside Hf and In. In our tests it moved some heavy elements' by next to nothing, and Bi's in Bi₂Se₃ by over half."], "caution": "Some of these results are doubtful; see the notes after them.", "structure": {"cell": {"a": 3.08, "c": 12.725}, "sites": [["Hf", "1a", 0, 0, 0], ["Hf", "2g", 0, 0, 0.3532], ["Zn", "1d", 0.5, 0.5, 0.5], ["In", "2h", 0.5, 0.5, 0.1754]], "relaxed_in": "r²SCAN", "starting_structure": "a calculated one from the Alexandria database"}, "values": {"sites": {"Hf1": {"Vzz_1e21_V_per_m2": 16.2, "asymmetry": 0.0, "isotope": "177Hf", "quadrupole_coupling_size_MHz": 1323, "highest_NQR_line_MHz": 283}, "Hf2": {"Vzz_1e21_V_per_m2": 9.8, "asymmetry": 0.0, "isotope": "177Hf", "quadrupole_coupling_size_MHz": 799, "highest_NQR_line_MHz": 171}, "Zn": {"Vzz_1e21_V_per_m2": -4.0, "asymmetry": 0.0, "isotope": "67Zn", "quadrupole_coupling_size_MHz": 11.8, "highest_NQR_line_MHz": 3.54}, "In": {"Vzz_1e21_V_per_m2": -13.5, "asymmetry": 0.0, "Vzz_axis": "along c", "isotope": "115In", "quadrupole_coupling_size_MHz": 252, "highest_NQR_line_MHz": 42.0}}}, "ground_state": {"method": "r²SCAN", "program": "dft", "energy_above_hull_meV_per_atom": 30, "magnetic_order": "none"}, "notes_on_the_results": {"notes": ["By Löwdin's projections, In's p orbital along the axis of Vzz holds 0.97 electrons, and the two across it 0.73 each on average. These counts move charge from anions to cations, so they compare only between sites with like neighbours, and to about 0.03 electron. In our tests such counts followed large changes of a gradient, but not always those of about 10%.", "At Hf1, Hf2 and Zn, a coarser mesh of k-points may change the gradient by up to a quarter, or by 0.04 × 10²¹ V/m² where it is small."]}, "run_times": {"this_property": ["r²SCAN single point with electric field gradients (6 atoms, 3,380 k-points): 16 s on 16 vCPUs (AMD EPYC).", "r²SCAN single point with electric field gradients (6 atoms, 1,536 k-points): 27 s on 4 vCPUs (AMD EPYC).", "r²SCAN single point (6 atoms, 768 k-points): 21 s on 4 vCPUs (AMD EPYC).", "Together these used 7.5 vCPU-minutes."]}}